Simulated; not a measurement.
{"material": "amorphous SiO₂/largely crystalline HfO₂ with an oxide layer of 50% V and 50% Y, at 3.6×10¹⁴ cations/cm²", "family": "thinner and thicker dipole layers between amorphous silica and largely crystalline hafnia", "design": {"dopant": "V", "codopant": "Y", "share": 50, "cations": 4}, "added_cations_1e14_per_cm2": {"V": 1.81, "Y": 1.81}, "method": "Learned potentials made this structure. NEP89 quenched the two films, and PET-MAD relaxed them, and then, with every mass set to 25 u, melted the middle of the stack at 5000 K, held it at 3200 K for 4.5 ps, cooled it to 1400 K in 9 ps and then to 100 K, and relaxed it. r²SCAN at 500 eV (PAW, Γ point, dipole correction) then relaxed it for up to 12 steps, towards 0.12 eV/Å. Atoms tagged 0 stayed where the potentials put them, and those tagged 2 moved as one body. The undoped stacks' and crystalline oxides' values were calculated beforehand in the DFT code, with the same PAW files. A threshold shift is the vacuum step of a blank, which is the same stack with a layer of HfO₂, less this stack's. The blank's layer has as many cations as this one. What HSE06 adds to the blank is taken from a blank with eight. No cell was tested for whether bonds still join the silica to the hafnia.", "check_against_measurements": "At this dose the method failed its check. With La, Al and Y, mean shifts from the blank were 0.165 V off, where predicting no shift gives 0.166, though the three came out in the measured order. From the stack with no layer, which wasn't the check's zero, they were 0.05 V off. The measured values were interpolated or scaled from other doses, and the other elements and quantities are unchecked at this one. No measured shift was compared for V. Measured with Y alone, in other stacks: −0.14 V for 0.1 nm of its oxide, and −0.22 V for 0.7 nm (Zheng et al., IEEE Transactions on Electron Devices, 2022).", "limits": "There is no silicon channel, gate metal or fixed charge, and the layer was put at the interface by hand. The potentials have no explicit long-range electrostatics. PET-MAD's energies favour large dipoles more than r²SCAN's do, so it probably exaggerates differences between layers. The slab's free faces can set its gap. The melt's height is fixed by an assumed volume for each oxide, which the added thickness mostly repeats.", "note": "This is one small glass. Its step scatters from glass to glass by 0.6 to 1.2 V, depending on the layer, so only the mean of many is a prediction. A state's shares are as the DFT code divides it among the atoms, and another division would give other shares.", "zero_of_the_shifts": "The blank only adds HfO₂ to HfO₂, which should shift nothing, yet its vacuum step lies 0.21 ± 0.05 V from that of the stack with no layer, for an unknown cause. So the zero of these shifts is unsure by about that much, and those from the blank were mostly more negative than the measured ones. This layer's mean shift is negative from the blank and positive from the stack with no layer, so the calculation doesn't show which way it moves a threshold.", "threshold_shift_of_all_cells_V": {"mean": -0.202, "standard_error": 0.075, "cells": 128, "mean_from_the_stack_with_no_layer": 0.011}, "r2SCAN": {"vacuum_step_hafnia_less_silica_eV": -0.711, "slab_gap_eV": 2.526, "highest_filled_state_shares": {"O": 0.95, "Si": 0.0, "Hf": 0.05, "V": 0.0, "Y": 0.0}, "lowest_empty_state_shares": {"O": 0.28, "Si": 0.01, "Hf": 0.01, "V": 0.69, "Y": 0.01}, "threshold_shift_V": 0.034, "largest_force_left_eV_per_angstrom": 0.119, "dopants": {"V": {"effective_coordination_number": 3.85, "oxygen_bond_angstrom": 1.731, "share_of_its_oxygens_on_Si": 0.25, "share_of_its_oxygens_on_Hf": 0.5}, "Y": {"effective_coordination_number": 4.7, "oxygen_bond_angstrom": 2.229, "share_of_its_oxygens_on_Si": 0.27, "share_of_its_oxygens_on_Hf": 0.73}}, "Si_O_Si_bridges": 44, "oxygens_on_one_Si": 8, "O_O_bonds": 0}, "structure_from_the_learned_potentials": {"cell_angstrom": [10.5, 10.5, 28.0], "elements": "O Si O Si O O O O O O Si O Si O O O O Si O Si O O O Si O O Si O O O O Si Si Si O O Si O Si O O O O O O O Si Si Si O Si O Si Si O Si O O O O Si O Si Si O O O O O O Si O O Hf O O O O O O O Hf O O Hf O O Hf Hf Hf Hf O O O O O Hf O O O O O Hf O Hf Hf Hf O Hf O Hf Hf O O O Hf O Hf Hf O O O O Hf O O O O O O Hf O O Hf O O Hf O O Hf Hf O O O O O O V O O Y O V O O Y", "tags": "100011000101101101011011100110011111000111001110001001111000010000000100112112122211122211122211212112212121122112112112212212222112221121122211111111111111", "positions_angstrom": [[9.608, 2.779, 10.785], [8.499, 0.38, 6.463], [6.005, 5.307, 8.055], [9.253, 5.872, 6.998], [5.91, 2.564, 11.992], [6.821, 3.894, 10.085], [2.183, 1.842, 8.244], [8.112, 10.235, 7.906], [0.698, 2.908, 6.324], [6.448, 9.191, 9.738], [9.8, 2.844, 7.171], [9.683, 5.486, 10.529], [0.108, 1.785, 10.035], [5.594, 0.103, 7.437], [4.081, 3.709, 9.497], [8.177, 9.976, 11.648], [1.512, 9.627, 7.912], [6.699, 9.407, 11.372], [10.091, 1.973, 8.507], [8.947, 6.801, 9.908], [4.601, 6.829, 10.704], [7.318, 10.379, 5.451], [6.542, 1.163, 9.683], [6.091, 6.685, 11.322], [5.664, 0.05, 11.923], [7.854, 5.862, 6.166], [1.434, 7.113, 6.149], [10.436, 9.393, 12.842], [2.61, 8.224, 9.884], [1.994, 0.681, 5.883], [9.397, 4.352, 7.537], [10.283, 7.494, 15.375], [9.735, 9.547, 11.391], [3.031, 2.394, 9.588], [8.993, 8.474, 15.356], [6.397, 8.038, 12.175], [5.011, 2.874, 6.248], [5.503, 6.865, 5.948], [4.252, 7.87, 5.956], [7.363, 6.623, 10.301], [1.041, 8.588, 15.465], [10.451, 0.243, 10.517], [9.069, 6.907, 8.262], [4.816, 9.271, 5.24], [9.628, 8.146, 10.536], [3.353, 8.618, 12.317], [6.778, 3.946, 11.73], [2.5, 8.381, 8.304], [2.096, 2.129, 6.639], [8.59, 2.023, 6.441], [3.184, 7.487, 11.217], [5.71, 4.23, 5.667], [5.738, 3.947, 8.932], [9.682, 4.198, 11.541], [8.25, 4.134, 12.338], [5.504, 1.335, 10.938], [2.171, 6.306, 11.845], [1.685, 7.072, 7.768], [0.053, 6.23, 6.03], [9.991, 10.393, 6.157], [1.025, 9.971, 6.382], [5.993, 5.292, 12.173], [6.66, 10.376, 8.619], [6.28, 5.552, 6.454], [3.852, 8.416, 7.423], [5.303, 1.534, 5.366], [3.381, 3.003, 6.214], [5.571, 2.79, 7.793], [1.128, 8.597, 5.554], [3.408, 2.006, 13.207], [5.718, 0.02, 5.814], [2.946, 6.941, 5.463], [1.088, 5.367, 18.993], [6.598, 6.573, 18.473], [6.435, 9.335, 20.94], [4.653, 5.734, 19.044], [2.941, 5.361, 17.033], [6.433, 4.088, 20.942], [10.142, 1.632, 13.479], [8.186, 3.762, 22.752], [8.185, 9.013, 22.753], [4.683, 5.202, 21.235], [10.124, 10.149, 16.993], [1.424, 0.186, 19.15], [10.189, 10.467, 14.576], [9.934, 9.336, 20.937], [1.192, 1.32, 22.7], [8.184, 10.451, 21.227], [4.604, 4.245, 17.237], [2.925, 1.534, 18.648], [4.927, 1.713, 14.415], [9.937, 1.362, 20.746], [4.686, 1.32, 22.699], [2.931, 4.089, 20.942], [2.928, 0.253, 17.074], [7.442, 2.694, 17.407], [4.685, 10.45, 21.228], [4.738, 2.746, 18.602], [1.182, 3.76, 22.76], [7.969, 0.11, 18.992], [0.517, 4.193, 12.444], [6.434, 6.612, 20.75], [2.934, 7.866, 22.332], [8.498, 0.742, 15.56], [2.934, 2.613, 22.327], [1.436, 2.46, 13.424], [9.934, 2.616, 22.328], [0.089, 6.558, 14.026], [8.16, 9.622, 17.2], [1.18, 9.013, 22.754], [1.184, 5.2, 21.234], [9.901, 6.622, 18.684], [4.747, 0.131, 18.997], [2.937, 1.366, 20.74], [6.398, 0.312, 16.956], [2.753, 6.611, 18.6], [4.68, 3.76, 22.756], [1.383, 9.499, 17.575], [4.72, 9.66, 17.106], [9.937, 4.085, 20.941], [8.177, 1.323, 22.697], [3.26, 8.224, 17.479], [1.19, 6.572, 22.704], [1.183, 10.452, 21.227], [10.34, 6.405, 16.617], [2.939, 6.616, 20.748], [2.933, 9.34, 20.945], [9.934, 6.612, 20.75], [8.186, 6.572, 22.705], [6.814, 2.62, 14.654], [6.44, 1.445, 18.643], [6.432, 1.362, 20.741], [4.685, 9.01, 22.753], [6.435, 7.864, 22.332], [6.206, 5.335, 17.009], [8.243, 5.458, 19.086], [9.934, 7.868, 22.329], [4.347, 2.888, 15.802], [4.585, 10.272, 15.058], [6.432, 2.615, 22.325], [8.186, 5.202, 21.232], [4.684, 6.569, 22.709], [6.12, 8.261, 17.452], [1.598, 0.62, 14.579], [9.469, 3.383, 15.776], [2.648, 6.677, 14.324], [8.449, 7.907, 18.256], [8.082, 2.43, 15.818], [1.749, 4.176, 14.524], [1.879, 2.858, 17.791], [0.938, 4.293, 16.638], [4.011, 1.312, 10.31], [1.59, 5.787, 13.485], [1.634, 2.366, 10.52], [1.032, 7.906, 18.736], [2.794, 9.269, 14.18]]}, "structure_after_r2SCAN": {"cell_angstrom": [10.5, 10.5, 28.0], "elements": "O Si O Si O O O O O O Si O Si O O O O Si O Si O O O Si O O Si O O O O Si Si Si O O Si O Si O O O O O O O Si Si Si O Si O Si Si O Si O O O O Si O Si Si O O O O O O Si O O Hf O O O O O O O Hf O O Hf O O Hf Hf Hf Hf O O O O O Hf O O O O O Hf O Hf Hf Hf O Hf O Hf Hf O O O Hf O Hf Hf O O O O Hf O O O O O O Hf O O Hf O O Hf O O Hf Hf O O O O O O V O O Y O V O O Y", "tags": "100011000101101101011011100110011111000111001110001001111000010000000100112112122211122211122211212112212121122112112112212212222112221121122211111111111111", "positions_angstrom": [[9.641, 2.868, 10.71], [8.499, 0.38, 6.463], [6.005, 5.307, 8.055], [9.253, 5.872, 6.998], [6.006, 2.577, 11.961], [6.834, 3.91, 10.069], [2.183, 1.842, 8.244], [8.112, 10.235, 7.906], [0.698, 2.908, 6.324], [6.474, 9.2, 9.742], [9.8, 2.844, 7.171], [9.798, 5.54, 10.421], [0.127, 1.823, 10.025], [5.594, 0.103, 7.437], [4.092, 3.712, 9.502], [8.244, 9.982, 11.629], [1.512, 9.627, 7.912], [6.758, 9.423, 11.371], [10.091, 1.973, 8.507], [9.009, 6.84, 9.888], [4.726, 6.875, 10.603], [7.318, 10.379, 5.451], [6.575, 1.183, 9.65], [6.169, 6.712, 11.31], [5.735, 0.083, 11.896], [7.854, 5.862, 6.166], [1.434, 7.113, 6.149], [10.596, 9.484, 12.701], [2.673, 8.292, 9.865], [1.994, 0.681, 5.883], [9.397, 4.352, 7.537], [10.384, 7.799, 15.062], [9.801, 9.584, 11.309], [3.054, 2.391, 9.58], [9.115, 8.812, 15.059], [6.468, 8.054, 12.18], [5.011, 2.874, 6.248], [5.503, 6.865, 5.948], [4.252, 7.87, 5.956], [7.451, 6.637, 10.322], [1.15, 8.865, 15.21], [10.47, 0.273, 10.415], [9.069, 6.907, 8.262], [4.816, 9.271, 5.24], [9.694, 8.188, 10.472], [3.566, 8.683, 12.216], [6.855, 3.996, 11.714], [2.5, 8.381, 8.304], [2.096, 2.129, 6.639], [8.59, 2.023, 6.441], [3.332, 7.549, 11.14], [5.71, 4.23, 5.667], [5.738, 3.947, 8.932], [9.764, 4.287, 11.452], [8.338, 4.275, 12.246], [5.547, 1.347, 10.904], [2.327, 6.357, 11.694], [1.685, 7.072, 7.768], [0.053, 6.23, 6.03], [9.991, 10.393, 6.157], [1.025, 9.971, 6.382], [6.022, 5.316, 12.152], [6.66, 10.376, 8.619], [6.28, 5.552, 6.454], [3.852, 8.416, 7.423], [5.303, 1.534, 5.366], [3.381, 3.003, 6.214], [5.571, 2.79, 7.793], [1.128, 8.597, 5.554], [3.555, 2.262, 12.974], [5.718, 0.02, 5.814], [2.946, 6.941, 5.463], [1.297, 5.86, 18.639], [6.816, 7.036, 18.107], [6.653, 9.848, 20.574], [4.865, 6.231, 18.666], [3.117, 5.807, 16.685], [6.65, 4.601, 20.575], [10.322, 1.781, 13.122], [8.403, 4.275, 22.386], [8.402, 9.527, 22.387], [4.9, 5.716, 20.869], [10.292, 10.568, 16.624], [1.63, 0.666, 18.782], [10.331, 10.706, 14.334], [10.151, 9.849, 20.57], [1.409, 1.833, 22.334], [8.401, 10.964, 20.86], [4.803, 4.725, 16.861], [3.159, 2.006, 18.305], [5.12, 2.055, 14.133], [10.154, 1.875, 20.379], [4.903, 1.833, 22.333], [3.149, 4.602, 20.576], [3.152, 0.744, 16.736], [7.708, 3.156, 17.05], [4.903, 10.963, 20.861], [4.96, 3.24, 18.226], [1.4, 4.273, 22.394], [8.162, 0.601, 18.621], [0.614, 4.343, 12.307], [6.652, 7.126, 20.384], [3.151, 8.379, 21.965], [8.631, 1.109, 15.2], [3.151, 3.126, 21.961], [1.592, 2.659, 13.198], [10.152, 3.129, 21.962], [0.172, 6.778, 13.778], [8.29, 10.077, 16.873], [1.397, 9.526, 22.388], [1.402, 5.714, 20.868], [10.095, 7.128, 18.347], [4.966, 0.619, 18.658], [3.154, 1.879, 20.373], [6.553, 0.831, 16.59], [2.95, 7.086, 18.215], [4.897, 4.273, 22.389], [1.582, 9.991, 17.209], [4.919, 10.127, 16.775], [10.155, 4.598, 20.574], [8.394, 1.836, 22.331], [3.445, 8.684, 17.028], [1.408, 7.086, 22.337], [1.4, 10.965, 20.86], [10.425, 6.749, 16.326], [3.156, 7.129, 20.381], [3.15, 9.854, 20.579], [10.151, 7.125, 20.384], [8.403, 7.085, 22.339], [7.0, 3.058, 14.327], [6.643, 1.95, 18.282], [6.65, 1.876, 20.375], [4.903, 9.523, 22.387], [6.652, 8.377, 21.966], [6.407, 5.816, 16.631], [8.45, 5.937, 18.725], [10.152, 8.381, 21.963], [4.583, 3.318, 15.468], [4.762, 10.613, 14.752], [6.65, 3.128, 21.959], [8.404, 5.715, 20.866], [4.902, 7.082, 22.343], [6.359, 8.755, 17.103], [1.747, 0.851, 14.378], [9.708, 3.71, 15.334], [2.707, 6.942, 14.153], [8.638, 8.398, 17.96], [8.288, 2.821, 15.451], [1.927, 4.419, 14.32], [2.079, 3.327, 17.515], [1.08, 4.709, 16.394], [4.053, 1.307, 10.274], [1.704, 5.975, 13.332], [1.671, 2.379, 10.537], [1.246, 8.389, 18.344], [2.972, 9.477, 14.013]]}, "run_times": ["melt and quench of 2 cells with the learned potential PET-MAD, 64 runs (156 atoms): 1,928 to 7,287 s each on 4 vCPUs (AMD EPYC, Intel Xeon).", "r²SCAN relaxation, 128 runs (156 atoms): 80 to 894 s each on 16 vCPUs (AMD EPYC, Intel Xeon).", "HSE06 single point, 4 runs (156 atoms): 507 to 569 s each on 16 vCPUs (AMD EPYC)."]}